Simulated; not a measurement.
{"material": "amorphous Si₇₃H₂₇ at 2.288 g/cm³", "family": "covalent amorphous films", "design": {"base": "Si", "second": "H", "second_percent": 27, "third": null, "third_percent": 0, "fourth": null, "fourth_percent": 0, "packing": 104}, "nominal_atomic_percent": {"H": 27.0, "Si": 73.0}, "method": "One cell of this glass, which learned potentials quenched from the melt and DFT then relaxed. One cell's values scatter about the glass's. Springs hindered gas molecules from forming while it was hot, and where there is Si they also hinder any O from bonding to C or H. The density is an input. So fast a quench leaves far more dangling bonds than a real film has, and the composition may really crystallise or unmix. VASP then calculated the cells in r²SCAN+rVV10 at one k-point, without spin. A cell counts as relaxed if no force is over 0.15 eV/Å. A learned potential proposes how the ions follow a strain or a field, and directions in which it slides are pinned. That can leave one cell's modulus a fifth too high. The moduli are Voigt's averages, an upper bound. Neighbours are counted within 0.4 Å of the sum of their covalent radii but not across four-membered rings, and their means are over the atoms other than hydrogen. The mean bond length averages each kind of bond's median, and leaves out bonds to hydrogen. The formation energy is from the elements' crystals and molecules, whose runs had their own cutoff and k-meshes, with no correction. The electrons' responses are plain r²SCAN's. The spectrum is of independent electrons on a finer mesh, with the empty bands raised by HSE06's shift. The index is at 633 nm, from ε∞ in a finite field, with that spectrum's dispersion. A defect's absorption can pull a cell's index below √ε∞.", "check_against_measurements": {"summary": "Against measurements on deposited films, at their measured densities, this method's mean error, and its root-mean-square error in a change, were: Young's modulus 15% high and 31% (9 cases, and 4 with no value); index 31% high and 76% (10 cases, and 7 with no value); dielectric constant κ 4% low and 23% (13 cases, and 1 with no value). Over amorphous materials of all sorts, they were 1% high and 2% for 50 bond lengths, and 1% high and 13% for 53 coordination numbers. The index did no better than predicting no change. No formation energy or thermal conductivity was compared.", "properties": {"Young's modulus": {"bar": "missed, with an error in a change of 31%, against a bar of 22% and 143% for predicting no change", "least_change_taken_as_resolved": "37%"}, "dielectric constant κ": {"bar": "missed, with an error in a change of 23%, against a bar of 15% and 40% for predicting no change", "least_change_taken_as_resolved": "27%"}, "mean bond length": {"bar": "missed, with an error in a change of 2.7% among films, against a bar of 2% and 22% for predicting no change", "least_change_taken_as_resolved": "4%"}, "mean coordination number": {"bar": "missed, with an error in a change of 13% (15% among films), against a bar of 10% and 69% for predicting no change", "least_change_taken_as_resolved": "17%"}}, "failed": {"refractive index": "an error in a change of 76%, against a bar of 3.5% and 18% for predicting no change"}}, "atoms_in_the_cell": {"H": 34, "Si": 92}, "density_g_per_cm3": 2.288, "youngs_modulus_gpa": 104.586, "mean_coordination": 4.0, "mean_bond_length_angstrom": 2.335, "formation_energy_ev_per_atom": 0.241, "pressure_gpa": 4.26, "bulk_modulus_gpa": 73.776, "shear_modulus_gpa": 41.38, "hse06_gap_between_levels_at_gamma_ev": 0.63, "failures": ["It gave no response to a field. Its ε∞ was very uneven or far too large, as a level in the gap can make it, and is left out."], "structure_from_the_learned_potential": {"cubic_cell_side_angstrom": 12.386, "positions_angstrom": {"H": [[8.094, 6.126, 5.082], [12.257, 0.092, 10.952], [3.044, 6.606, 0.794], [6.834, 6.436, 3.32], [9.85, 3.085, 12.035], [8.819, 8.278, 1.572], [2.131, 8.509, 0.964], [5.497, 10.532, 2.924], [11.127, 3.144, 3.908], [12.211, 7.918, 5.042], [9.015, 2.111, 2.076], [8.368, 10.129, 0.967], [11.916, 5.516, 5.111], [7.815, 6.116, 1.388], [5.259, 5.84, 0.402], [7.365, 9.415, 2.867], [10.292, 6.966, 4.854], [7.908, 8.489, 8.558], [11.061, 7.517, 1.93], [4.469, 1.305, 8.15], [2.149, 2.595, 8.99], [9.722, 8.21, 9.99], [9.308, 5.941, 2.953], [8.308, 0.9, 7.94], [11.723, 5.935, 2.848], [5.851, 7.898, 1.767], [5.792, 8.442, 4.134], [4.234, 9.198, 1.494], [9.942, 9.345, 11.767], [6.14, 5.153, 5.506], [0.846, 6.26, 0.885], [1.891, 9.119, 11.168], [1.134, 10.699, 0.216], [7.402, 1.584, 9.828]], "Si": [[6.943, 7.723, 11.346], [0.22, 6.554, 11.951], [11.625, 1.93, 8.649], [5.296, 6.915, 7.695], [11.672, 9.253, 5.424], [1.923, 0.414, 1.97], [9.723, 3.23, 9.356], [12.014, 0.307, 5.213], [4.328, 10.973, 3.722], [8.189, 0.139, 3.252], [0.411, 5.356, 8.112], [8.449, 8.958, 3.754], [5.309, 10.195, 8.981], [11.368, 12.127, 12.102], [10.494, 10.027, 3.57], [1.97, 8.728, 8.153], [4.892, 2.745, 11.049], [1.027, 10.849, 5.288], [3.0, 2.537, 2.365], [1.443, 8.871, 2.22], [11.564, 8.914, 1.911], [11.231, 0.022, 7.391], [8.267, 3.862, 7.592], [10.201, 4.111, 0.69], [3.825, 6.433, 5.994], [3.031, 10.769, 8.698], [10.036, 8.816, 7.045], [6.844, 3.676, 11.874], [7.974, 11.563, 1.01], [10.666, 10.484, 8.55], [8.741, 3.571, 2.365], [2.4, 11.469, 0.105], [4.283, 10.023, 5.8], [8.363, 8.824, 9.947], [4.524, 3.908, 9.06], [8.328, 2.172, 10.871], [12.005, 3.447, 6.949], [4.672, 3.938, 3.206], [12.154, 8.63, 8.942], [3.881, 6.114, 3.664], [1.019, 3.504, 3.155], [12.139, 3.014, 1.242], [10.599, 12.345, 3.4], [0.481, 8.649, 11.104], [2.749, 11.692, 6.624], [10.344, 6.156, 12.025], [6.504, 3.403, 1.824], [5.348, 3.887, 5.435], [6.895, 2.461, 6.339], [0.379, 5.611, 3.878], [3.832, 5.582, 0.071], [7.885, 11.466, 5.37], [11.998, 0.747, 1.673], [1.018, 5.058, 10.381], [1.102, 3.126, 11.696], [10.085, 4.773, 6.395], [9.171, 0.16, 11.68], [8.455, 7.209, 0.613], [5.829, 0.907, 7.701], [1.951, 5.101, 6.406], [5.698, 11.983, 0.666], [9.803, 3.64, 4.397], [6.473, 5.095, 8.533], [4.573, 0.871, 4.205], [5.695, 7.359, 3.133], [2.924, 1.518, 5.829], [6.599, 12.03, 9.421], [9.728, 5.546, 9.877], [3.234, 3.347, 0.209], [2.093, 10.844, 3.199], [5.694, 12.033, 5.82], [3.555, 3.51, 6.938], [1.914, 7.331, 3.858], [9.015, 6.787, 4.126], [8.604, 1.79, 4.975], [5.064, 0.477, 10.98], [2.771, 12.323, 10.395], [1.288, 1.725, 9.868], [4.932, 8.842, 10.844], [8.004, 9.26, 5.989], [3.27, 5.516, 10.216], [7.417, 5.598, 10.547], [0.796, 2.314, 5.184], [10.813, 6.729, 8.019], [5.989, 9.02, 7.078], [9.114, 0.478, 6.771], [4.29, 10.132, 0.349], [2.58, 8.373, 5.888], [3.678, 7.542, 9.3], [11.265, 9.837, 12.236], [8.736, 11.116, 9.889], [6.086, 1.15, 2.448]]}}, "structure_relaxed_by_dft": {"cubic_cell_side_angstrom": 12.386, "positions_angstrom": {"H": [[8.07, 6.164, 5.102], [12.166, 0.115, 10.872], [3.106, 6.688, 0.761], [6.816, 6.236, 3.248], [9.898, 3.099, 11.96], [8.913, 8.303, 1.53], [2.123, 8.523, 0.981], [5.514, 10.526, 2.904], [11.09, 3.066, 3.928], [12.25, 7.955, 5.038], [9.038, 2.063, 1.998], [8.337, 10.032, 0.89], [11.866, 5.512, 4.989], [7.878, 6.117, 1.395], [5.291, 5.817, 0.347], [7.367, 9.441, 2.853], [10.301, 7.039, 4.903], [7.888, 8.463, 8.567], [11.103, 7.552, 1.864], [4.397, 1.266, 8.215], [2.151, 2.606, 8.988], [9.744, 8.204, 10.006], [9.364, 5.954, 3.0], [8.308, 0.8, 8.009], [11.681, 5.912, 2.685], [5.906, 7.887, 1.789], [5.977, 8.287, 4.197], [4.232, 9.176, 1.506], [9.96, 9.362, 11.758], [6.214, 5.139, 5.499], [0.891, 6.228, 0.87], [1.916, 9.17, 11.17], [1.115, 10.701, 0.239], [7.364, 1.543, 9.888]], "Si": [[6.963, 7.716, 11.354], [0.256, 6.557, 11.943], [11.601, 1.922, 8.666], [5.324, 6.961, 7.714], [11.676, 9.277, 5.429], [1.932, 0.425, 1.975], [9.663, 3.175, 9.365], [11.988, 0.37, 5.211], [4.36, 10.975, 3.729], [8.203, 0.092, 3.218], [0.392, 5.315, 8.051], [8.412, 8.964, 3.779], [5.319, 10.228, 9.006], [11.361, 12.139, 12.077], [10.46, 10.031, 3.586], [1.958, 8.746, 8.17], [4.861, 2.77, 11.046], [0.994, 10.914, 5.292], [2.98, 2.563, 2.369], [1.455, 8.909, 2.246], [11.571, 8.963, 1.917], [11.279, 12.385, 7.416], [8.192, 3.803, 7.596], [10.222, 4.106, 0.652], [3.88, 6.404, 6.032], [3.033, 10.783, 8.705], [10.033, 8.814, 7.046], [6.822, 3.698, 11.881], [7.945, 11.457, 1.025], [10.683, 10.464, 8.555], [8.738, 3.521, 2.291], [2.385, 11.461, 0.116], [4.26, 9.985, 5.789], [8.376, 8.803, 9.94], [4.51, 3.918, 9.037], [8.297, 2.154, 10.923], [11.939, 3.429, 6.95], [4.65, 3.966, 3.222], [12.146, 8.597, 8.967], [3.875, 6.143, 3.69], [1.018, 3.535, 3.163], [12.15, 3.019, 1.248], [10.597, 12.364, 3.373], [0.517, 8.662, 11.12], [2.757, 11.689, 6.614], [10.371, 6.155, 12.001], [6.483, 3.435, 1.826], [5.357, 3.907, 5.441], [6.794, 2.403, 6.381], [0.315, 5.648, 3.763], [3.843, 5.609, 0.051], [7.87, 11.526, 5.379], [12.005, 0.754, 1.644], [0.992, 5.061, 10.338], [1.098, 3.159, 11.693], [9.994, 4.708, 6.376], [9.138, 0.147, 11.746], [8.501, 7.217, 0.612], [5.762, 0.872, 7.782], [1.944, 5.138, 6.308], [5.699, 11.977, 0.676], [9.766, 3.644, 4.324], [6.467, 5.113, 8.539], [4.571, 0.889, 4.182], [5.761, 7.275, 3.131], [2.925, 1.537, 5.832], [6.606, 12.043, 9.485], [9.738, 5.504, 9.862], [3.218, 3.385, 0.215], [2.112, 10.877, 3.227], [5.694, 12.105, 5.833], [3.544, 3.574, 6.914], [1.883, 7.337, 3.873], [9.033, 6.806, 4.163], [8.63, 1.828, 5.129], [5.04, 0.497, 11.005], [2.737, 12.328, 10.41], [1.289, 1.748, 9.877], [4.945, 8.847, 10.851], [8.007, 9.328, 6.013], [3.255, 5.519, 10.19], [7.435, 5.594, 10.545], [0.791, 2.368, 5.205], [10.812, 6.713, 8.034], [5.986, 9.083, 7.092], [9.149, 0.462, 6.832], [4.283, 10.123, 0.367], [2.59, 8.302, 5.923], [3.67, 7.552, 9.315], [11.289, 9.85, 12.226], [8.746, 11.099, 9.927], [6.122, 1.178, 2.446]]}}, "run_times": ["melt and quenches on learned NEPs in LAMMPS, and an anneal on PET-MAD-S 1.6, 6 runs (125 to 126 atoms): 4,987 to 6,738 s each on 4 vCPUs (AMD EPYC).", "r²SCAN+rVV10 relaxation in VASP, 6 runs (125 to 126 atoms): 428 to 1,297 s each on 16 vCPUs (AMD EPYC, Intel Xeon).", "r²SCAN response to a field in VASP, with no result, 2 runs: 32 to 53 s each on 16 vCPUs (AMD EPYC, Intel Xeon).", "r²SCAN+rVV10 elastic constants in VASP, 6 runs (125 to 126 atoms): 590 to 1,121 s each on 16 vCPUs (AMD EPYC, Intel Xeon).", "HSE06 levels in VASP, 4 runs (125 to 126 atoms): 70 to 410 s each on 16 vCPUs (AMD EPYC).", "r²SCAN optical spectrum in VASP, 4 runs (125 to 126 atoms): 187 to 355 s each on 16 vCPUs (AMD EPYC).", "r²SCAN response to a field in VASP, 2 runs (126 atoms): 717 to 986 s each on 16 vCPUs (AMD EPYC, Intel Xeon).", "r²SCAN+rVV10 force constants in VASP, 2 runs (126 atoms): 601 to 706 s each on 16 vCPUs (AMD EPYC)."]}